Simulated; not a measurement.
{"formula": "Y2FeNiC", "space_group": "P4/mmm", "property": "magnetic ground state among collinear orders", "method": {"name": "r²SCAN", "program": "dft", "known_error": "On metals of V to Ni other than oxides and halides in our tests, it told rightly whether a magnet has a net moment or is an antiferromagnet in 82 of 96, made strong magnets' net moments 14% too large on average, and gave moments to 13 of 22 that have no magnetic order. Its competing phases and elements may have used any of our builds. Put on one zero, their energies agreed within 0.13 meV per atom in nine of ten, but about one magnetic run in fifty ended in another state."}, "notes": ["The moments are spins alone, and a site's is that within a sphere whose radius is about 0.4 of its atom's shortest bond.", "r²SCAN puts the magnetic metals Cr, Fe and Co too low in energy beside many of their compounds, so one that has been made can seem unstable, most of all where that element is among its competing phases.", "Plain r²SCAN's moments in the antiferromagnetic metals that we tested were about right where the measured ones are large, but 1 to 2 μB too high where those are about 2 μB or less. Plain r²SCAN also gives moments, small or large, to many metals that have no magnetic order."], "caution": "Some of these results are doubtful; see the notes after them.", "values": {"magnetic_order": "antiferromagnetic", "kind_of_order_is_decided_in_this_method": true, "net_moment_μB_per_formula_unit": 0.0, "site_moments_μB": {"Fe": [1.89, -1.89], "Ni": [0.5, -0.5]}, "list_of_orders": [{"order": "the ground state's order (spins opposed in all of the Fe–Fe pairs at 3.61 Å, all of the Ni–Ni pairs at 3.61 Å and none of the Fe–Fe pairs at 4.92 Å)", "energy_meV_per_magnetic_atom": -93}, {"order": "spins opposed in all of the Fe–Fe pairs at 3.61 Å and all at 4.92 Å (no moment on Ni)", "energy_meV_per_magnetic_atom": -14.8}, {"order": "spins opposed in all of the Fe–Fe pairs at 3.61 Å and half at 4.92 Å (no moment on Ni)", "energy_meV_per_magnetic_atom": -10.0}, {"order": "parallel spins (1.3 μB on Fe and 0.6 μB on Ni)", "energy_meV_per_magnetic_atom": 0}]}, "structure": {"cell": {"a": 4.91, "c": 3.657}, "sites": [["Y", "2e", 0, 0.5, 0.5], ["Fe", "1a", 0, 0, 0], ["Ni", "1c", 0.5, 0.5, 0], ["C", "1b", 0, 0, 0.5]], "relaxed_in": "r²SCAN", "starting_structure": "a calculated one from the Alexandria database"}, "ground_state": {"method": "r²SCAN", "program": "dft", "energy_above_hull_meV_per_atom": 107}, "notes_on_the_results": {"notes": ["By their coarse meshes of k-points, the list's energies can be several meV off.", "Spins are opposed in all of the Fe–Fe pairs at 3.66 Å and in none at 4.91 Å. The spins form alternating (001) layers, 3.7 Å apart.", "This is the lowest state found from 17 collinear starts. The list's distances and energies, per Fe, are from rougher runs with fewer k-points, on the structure relaxed from parallel spins. With the two compared states relaxed and with the full k-points, this state lies 105 meV per Fe below parallel spins. The list leaves out further states, from +60 up."]}}